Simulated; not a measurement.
{"material": "amorphous Al₉₂Hf₈ oxide", "family": "amorphous high-κ oxides", "design": {"base": "Al", "second": "Hf", "second_percent": 8, "third": null, "third_percent": 0, "fourth": null, "fourth_percent": 0, "nitrogen": 0}, "nominal_atomic_percent": {"Al": 36.22, "Hf": 3.15, "O": 60.63}, "method": "One cell of this glass, which learned potentials quenched from the melt and DFT then relaxed. One cell's values scatter about the glass's. Springs kept the hot anions from pairing. So fast a quench leaves more disorder than a real glass has, and the composition may really crystallise or unmix. VASP then calculated the cells in r²SCAN+rVV10 at one k-point, without spin. A cell counts as relaxed if no force is over 0.15 eV/Å. A learned potential proposes how the ions follow a strain or a field, and directions in which it slides are pinned. That can leave one cell's modulus a fifth too high. The moduli are Voigt's averages, an upper bound. Neighbours are counted within 1.32 times the cation's usual distance to its three nearest anions, and their means are over the cations. The mean bond length averages each kind of bond's median. The formation energy is from the elements' crystals and molecules, whose runs had their own cutoff and k-meshes, with no correction. The electrons' responses are plain r²SCAN's. The spectrum is of independent electrons on a finer mesh, with the empty bands raised by HSE06's shift. Tauc's line is fitted where α is 30,000 to 200,000 per cm, and no gap is given where it ends well below the cells' lowest transitions. The index is at 633 nm, from ε∞ in a finite field, with that spectrum's dispersion.", "check_against_measurements": {"summary": "Against measurements on dense films and bulk glasses of oxides and oxynitrides, this method's mean error, and its root-mean-square error in a change, were: density 1% low and 5% (45 cases); Young's modulus 18% low and 21% (29 cases); index 1% high and 3% (34 cases); dielectric constant κ 3% low and 37% (76 cases); Tauc gap 13% low and 23% (31 cases, and 1 with no value). Over amorphous materials of all sorts, they were 1% high and 2% for 50 bond lengths, and 1% high and 13% for 53 coordination numbers. No formation energy or thermal conductivity was compared.", "properties": {"density": {"bar": "met", "least_change_taken_as_resolved": "12%"}, "Young's modulus": {"bar": "missed, with an error in a change of 21% (23% among films), against a bar of 11% and 64% for predicting no change", "least_change_taken_as_resolved": "26%"}, "refractive index": {"bar": "missed, with an error in a change of 4.1% among films, against a bar of 3.5% and 19% for predicting no change", "least_change_taken_as_resolved": "7%"}, "dielectric constant κ": {"bar": "missed, with an error in a change of 37% (45% among films), against a bar of 15% and 90% for predicting no change", "least_change_taken_as_resolved": "57%"}, "Tauc gap": {"bar": "missed, with an error in a change of 23%, against a bar of 9% and 39% for predicting no change", "least_change_taken_as_resolved": "26%"}, "mean bond length": {"bar": "missed, with an error in a change of 2.7% among films, against a bar of 2% and 22% for predicting no change", "least_change_taken_as_resolved": "4%"}, "mean coordination number": {"bar": "missed, with an error in a change of 13% (15% among films), against a bar of 10% and 69% for predicting no change", "least_change_taken_as_resolved": "17%"}}}, "atoms_in_the_cell": {"Al": 36, "Hf": 3, "O": 60}, "density_g_per_cm3": 3.803, "youngs_modulus_gpa": 168.6, "mean_coordination": 4.744, "mean_bond_length_angstrom": 1.85, "formation_energy_ev_per_atom": -3.254, "bulk_modulus_gpa": 122.36, "shear_modulus_gpa": 66.36, "failures": [], "structure_from_the_learned_potential": {"cubic_cell_side_angstrom": 10.257, "positions_angstrom": {"Al": [[9.526, 2.423, 2.132], [1.347, 2.92, 4.816], [0.95, 6.819, 9.074], [8.673, 7.539, 0.814], [3.161, 8.09, 10.244], [5.231, 5.638, 0.66], [0.587, 4.254, 7.585], [7.693, 9.577, 8.642], [9.043, 4.68, 9.942], [4.519, 3.725, 5.559], [3.469, 8.221, 5.911], [4.266, 3.03, 8.821], [7.545, 3.08, 4.813], [5.748, 0.917, 8.827], [3.062, 0.13, 8.284], [2.434, 5.682, 1.928], [9.566, 1.112, 6.626], [0.437, 0.054, 4.277], [2.494, 4.688, 9.718], [8.665, 5.46, 5.876], [0.017, 6.991, 3.471], [8.423, 6.613, 8.247], [0.869, 2.234, 9.242], [9.233, 10.181, 1.414], [1.909, 2.572, 1.808], [3.447, 0.82, 5.311], [6.536, 7.541, 5.441], [6.613, 0.291, 5.728], [6.147, 8.202, 0.334], [2.018, 5.774, 5.166], [2.417, 8.871, 3.177], [4.58, 6.424, 3.825], [6.807, 3.832, 7.86], [6.665, 9.51, 2.891], [0.342, 9.423, 8.934], [0.218, 7.974, 6.237]], "Hf": [[4.334, 0.292, 1.286], [7.578, 5.141, 2.633], [6.772, 2.369, 1.149]], "O": [[1.532, 6.025, 3.408], [2.489, 3.043, 8.958], [0.055, 2.482, 7.587], [9.843, 0.681, 2.859], [5.881, 3.566, 4.537], [7.633, 7.918, 9.274], [3.073, 9.799, 6.607], [4.145, 5.974, 2.178], [7.965, 1.446, 5.68], [5.064, 3.799, 7.297], [3.71, 5.275, 4.946], [4.74, 7.234, 10.084], [9.583, 6.399, 9.906], [10.028, 7.873, 7.951], [6.53, 9.976, 9.958], [0.681, 8.596, 3.395], [1.437, 0.567, 8.793], [0.255, 3.972, 9.421], [7.59, 5.051, 8.939], [9.604, 5.478, 7.382], [7.647, 6.826, 6.593], [2.312, 4.139, 1.188], [10.053, 9.605, 5.812], [5.407, 8.791, 1.9], [4.269, 1.407, 7.964], [4.936, 1.872, 0.095], [6.531, 10.142, 7.452], [1.91, 7.327, 6.046], [0.65, 1.951, 0.767], [6.918, 6.628, 1.053], [6.091, 4.254, 1.506], [2.282, 0.049, 4.194], [1.878, 8.348, 9.005], [3.076, 2.574, 5.288], [7.762, 3.951, 6.425], [1.812, 5.508, 8.254], [8.563, 4.692, 4.302], [9.185, 0.104, 8.2], [8.73, 4.003, 1.232], [5.109, 0.695, 5.05], [6.974, 9.123, 4.635], [6.777, 2.431, 8.943], [8.486, 1.4, 0.842], [8.021, 8.963, 1.879], [5.019, 7.622, 6.233], [0.386, 1.581, 5.254], [9.14, 6.555, 2.27], [6.081, 0.878, 2.326], [4.316, 4.621, 9.742], [9.777, 6.802, 5.124], [3.573, 7.91, 4.104], [7.899, 2.732, 3.03], [3.166, 1.5, 2.196], [2.107, 6.481, 0.359], [3.943, 9.7, 9.645], [6.334, 6.49, 3.979], [0.827, 3.063, 3.129], [2.828, 8.971, 1.518], [9.873, 9.0, 0.268], [1.153, 4.382, 5.799]]}}, "structure_relaxed_by_dft": {"cubic_cell_side_angstrom": 10.251, "positions_angstrom": {"Al": [[9.519, 2.423, 2.134], [1.347, 2.919, 4.818], [0.951, 6.819, 9.069], [8.67, 7.531, 0.813], [3.164, 8.096, 10.234], [5.227, 5.631, 0.655], [0.592, 4.25, 7.584], [7.686, 9.576, 8.648], [9.043, 4.672, 9.935], [4.515, 3.734, 5.549], [3.469, 8.21, 5.912], [4.264, 3.032, 8.807], [7.539, 3.08, 4.808], [5.727, 0.907, 8.819], [3.058, 0.129, 8.265], [2.432, 5.68, 1.928], [9.555, 1.115, 6.626], [0.432, 0.056, 4.28], [2.479, 4.68, 9.711], [8.669, 5.45, 5.876], [0.012, 6.977, 3.467], [8.421, 6.613, 8.248], [0.867, 2.232, 9.24], [9.236, 10.168, 1.416], [1.914, 2.569, 1.816], [3.446, 0.823, 5.293], [6.538, 7.537, 5.443], [6.611, 0.288, 5.725], [6.145, 8.196, 0.348], [2.008, 5.771, 5.169], [2.41, 8.868, 3.171], [4.573, 6.421, 3.819], [6.805, 3.833, 7.858], [6.662, 9.504, 2.893], [0.345, 9.421, 8.924], [0.217, 7.963, 6.236]], "Hf": [[4.339, 0.301, 1.287], [7.563, 5.135, 2.635], [6.775, 2.363, 1.127]], "O": [[1.532, 6.016, 3.409], [2.484, 3.04, 8.941], [0.035, 2.485, 7.597], [9.823, 0.68, 2.868], [5.878, 3.582, 4.525], [7.637, 7.917, 9.289], [3.07, 9.796, 6.589], [4.145, 5.959, 2.175], [7.957, 1.447, 5.675], [5.065, 3.798, 7.288], [3.703, 5.278, 4.947], [4.735, 7.235, 10.082], [9.579, 6.392, 9.9], [10.021, 7.867, 7.951], [6.513, 9.972, 9.955], [0.674, 8.586, 3.389], [1.434, 0.571, 8.773], [0.275, 3.977, 9.429], [7.584, 5.05, 8.941], [9.598, 5.473, 7.388], [7.654, 6.826, 6.592], [2.3, 4.138, 1.189], [10.044, 9.592, 5.81], [5.398, 8.782, 1.911], [4.26, 1.409, 7.948], [4.925, 1.877, 0.081], [6.53, 10.136, 7.45], [1.908, 7.324, 6.048], [0.664, 1.938, 0.77], [6.908, 6.616, 1.056], [6.091, 4.247, 1.493], [2.273, 0.053, 4.183], [1.885, 8.349, 8.994], [3.077, 2.577, 5.286], [7.756, 3.949, 6.422], [1.814, 5.509, 8.248], [8.56, 4.683, 4.299], [9.177, 0.1, 8.191], [8.734, 3.995, 1.231], [5.109, 0.679, 5.032], [6.982, 9.114, 4.636], [6.772, 2.424, 8.933], [8.494, 1.392, 0.836], [8.01, 8.953, 1.865], [5.022, 7.616, 6.236], [0.391, 1.58, 5.264], [9.125, 6.547, 2.269], [6.092, 0.871, 2.31], [4.303, 4.618, 9.735], [9.782, 6.783, 5.123], [3.566, 7.906, 4.101], [7.889, 2.733, 3.023], [3.197, 1.528, 2.213], [2.103, 6.487, 0.363], [3.946, 9.707, 9.634], [6.329, 6.491, 3.978], [0.821, 3.06, 3.13], [2.826, 8.981, 1.512], [9.878, 8.991, 0.268], [1.143, 4.378, 5.8]]}}, "run_times": ["melt and quench on the learned potential PET-MAD-S 1.6 (with VASP's single points, to correct its pressure), 6 runs (99 to 102 atoms): 2,658 to 5,901 s each on 4 vCPUs (AMD EPYC, Intel Xeon).", "r²SCAN+rVV10 relaxation in VASP, 6 runs (99 to 102 atoms): 201 to 369 s each on 16 vCPUs (AMD EPYC, Intel Xeon).", "r²SCAN response to a field in VASP, 4 runs (99 atoms): 500 to 837 s each on 16 vCPUs (AMD EPYC, Intel Xeon).", "r²SCAN+rVV10 force constants in VASP, 4 runs (99 atoms): 430 to 597 s each on 16 vCPUs (AMD EPYC, Intel Xeon).", "r²SCAN+rVV10 elastic constants in VASP, 6 runs (99 to 102 atoms): 545 to 894 s each on 16 vCPUs (AMD EPYC, Intel Xeon).", "HSE06 levels in VASP, 4 runs (99 atoms): 108 to 145 s each on 16 vCPUs (AMD EPYC, Intel Xeon).", "r²SCAN optical spectrum in VASP, 4 runs (99 atoms): 275 to 478 s each on 16 vCPUs (AMD EPYC, Intel Xeon)."]}